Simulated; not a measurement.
{"formula": "PbSeO3", "space_group": "P2_1/m", "property": "infrared spectrum", "method": {"name": "r²SCAN, from the harmonic vibrations at Γ and the Born charges", "program": "dft", "known_error": "In our tests of r²SCAN on 200 measured infrared and Raman lines of 41 crystals, half of the frequencies were within 1.6% and nine in ten within 7%, soft ones worst, but no intensity was compared with a measurement."}, "notes": ["By symmetry, the optical modes are 9Ag + 6Bg, seen in Raman spectra alone; and 5Au + 7Bu, seen in infrared spectra alone.", "Only a few kinds of bond are examined in naming a mode's motion, so it may also stretch others.", "The lines are at their harmonic, transverse frequencies. Stability away from Γ wasn't calculated. Intensities are areas, averaged over directions and for a mole of the formula as it's written. A relative one has the largest as 100, and is null where symmetry forbids the line. Brackets give the direction of the field that is absorbed. Only the main shares of the kinetic energy are given.", "The values leave out spin–orbit coupling.", "The remaining notes are on the crystal's structure and ground state.", "The gap in r²SCAN is typically 20 to 30% too narrow, by our tests.", "With spin–orbit coupling a gap in r²SCAN is usually too narrow, so it needn't be nearer the real one than the gap without."], "caution": "Some of these results are doubtful; see the notes after them.", "values": {"infrared_active_lines": 12, "strongest_line_cm-1": 716, "its_intensity_km_per_mol": 891, "total_intensity_km_per_mol": 3082, "highest_polar_longitudinal_frequency_cm-1": 814, "lines": [{"frequency_cm-1": 52, "symmetry": "Bg", "relative_intensity": null, "raman_active": true, "kinetic_energy": "Pb 88%"}, {"frequency_cm-1": 54, "symmetry": "Ag", "relative_intensity": null, "raman_active": true, "kinetic_energy": "Pb 98%"}, {"frequency_cm-1": 62, "symmetry": "Au (∥ b)", "relative_intensity": 22, "raman_active": false, "kinetic_energy": "O 39%, Pb 35%, Se 27%", "motion": "shifts SeO₃ groups"}, {"frequency_cm-1": 70, "symmetry": "Ag", "relative_intensity": null, "raman_active": true, "kinetic_energy": "Pb 66%, Se 24%"}, {"frequency_cm-1": 76, "symmetry": "Ag", "relative_intensity": null, "raman_active": true, "kinetic_energy": "Se 45%, Pb 33%, O 22%", "motion": "shifts SeO₃ groups"}, {"frequency_cm-1": 78, "symmetry": "Bu (⊥ b)", "relative_intensity": 24, "raman_active": false, "kinetic_energy": "O 39%, Pb 33%, Se 27%"}, {"frequency_cm-1": 80, "symmetry": "Bg", "relative_intensity": null, "raman_active": true, "kinetic_energy": "Se 58%, O 40%", "motion": "shifts SeO₃ groups"}, {"frequency_cm-1": 95, "symmetry": "Bu (⊥ b)", "relative_intensity": 20, "raman_active": false, "kinetic_energy": "Se 38%, Pb 38%, O 24%", "motion": "shifts SeO₃ groups"}, {"frequency_cm-1": 114, "symmetry": "Au (∥ b)", "relative_intensity": 3, "raman_active": false, "kinetic_energy": "O 98%", "motion": "turns SeO₃ groups"}, {"frequency_cm-1": 120, "symmetry": "Ag", "relative_intensity": null, "raman_active": true, "kinetic_energy": "Se 64%, O 35%", "motion": "shifts SeO₃ groups"}, {"frequency_cm-1": 131, "symmetry": "Bg", "relative_intensity": null, "raman_active": true, "kinetic_energy": "O 89%", "motion": "turns SeO₃ groups"}, {"frequency_cm-1": 146, "symmetry": "Au (∥ b)", "relative_intensity": 12, "raman_active": false, "kinetic_energy": "O 79%, Se 20%", "motion": "turns SeO₃ groups"}, {"frequency_cm-1": 181, "symmetry": "Ag", "relative_intensity": null, "raman_active": true, "kinetic_energy": "O 96%", "motion": "turns SeO₃ groups"}, {"frequency_cm-1": 199, "symmetry": "Bg", "relative_intensity": null, "raman_active": true, "kinetic_energy": "O 92%", "motion": "turns SeO₃ groups"}, {"frequency_cm-1": 206, "symmetry": "Bu (⊥ b)", "relative_intensity": 11, "raman_active": false, "kinetic_energy": "O 75%, Se 21%", "motion": "turns SeO₃ groups"}, {"frequency_cm-1": 353, "symmetry": "Ag", "relative_intensity": null, "raman_active": true, "kinetic_energy": "O 89%", "motion": "bends SeO₃ groups"}, {"frequency_cm-1": 354, "symmetry": "Au (∥ b)", "relative_intensity": 3, "raman_active": false, "kinetic_energy": "O 89%", "motion": "bends SeO₃ groups"}, {"frequency_cm-1": 362, "symmetry": "Bg", "relative_intensity": null, "raman_active": true, "kinetic_energy": "O 90%", "motion": "bends SeO₃ groups"}, {"frequency_cm-1": 374, "symmetry": "Bu (⊥ b)", "relative_intensity": 15, "raman_active": false, "kinetic_energy": "O 89%", "motion": "bends SeO₃ groups"}, {"frequency_cm-1": 432, "symmetry": "Bu (⊥ b)", "relative_intensity": 38, "raman_active": false, "kinetic_energy": "O 74%, Se 26%", "motion": "bends SeO₃ groups"}, {"frequency_cm-1": 437, "symmetry": "Ag", "relative_intensity": null, "raman_active": true, "kinetic_energy": "O 76%, Se 23%", "motion": "bends SeO₃ groups"}, {"frequency_cm-1": 654, "symmetry": "Au (∥ b)", "relative_intensity": 86, "raman_active": false, "kinetic_energy": "O 80%, Se 20%", "motion": "stretches Se–O antisymmetrically"}, {"frequency_cm-1": 679, "symmetry": "Bg", "relative_intensity": null, "raman_active": true, "kinetic_energy": "O 81%, Se 19%", "motion": "stretches Se–O antisymmetrically"}, {"frequency_cm-1": 716, "symmetry": "Bu (⊥ b)", "relative_intensity": 100, "raman_active": false, "kinetic_energy": "O 81%, Se 19%", "motion": "stretches Se–O antisymmetrically"}, {"frequency_cm-1": 723, "symmetry": "Ag", "relative_intensity": null, "raman_active": true, "kinetic_energy": "O 81%, Se 19%", "motion": "stretches Se–O antisymmetrically"}, {"frequency_cm-1": 784, "symmetry": "Bu (⊥ b)", "relative_intensity": 12, "raman_active": false, "kinetic_energy": "O 89%", "motion": "stretches Se–O symmetrically"}, {"frequency_cm-1": 793, "symmetry": "Ag", "relative_intensity": null, "raman_active": true, "kinetic_energy": "O 89%", "motion": "stretches Se–O symmetrically"}]}, "structure": {"cell": {"a": 4.568, "b": 5.537, "c": 6.593, "beta": 106.62}, "sites": [["Pb", "2e", 0.1304, 0.25, 0.3019], ["Se", "2e", 0.4096, 0.25, 0.8393], ["O", "2e", 0.7917, 0.25, 0.8798], ["O", "4f", 0.2941, 0.0148, 0.6657]], "relaxed_in": "r²SCAN", "starting_structure": "a measured one from the Crystallography Open Database"}, "ground_state": {"method": "r²SCAN", "program": "dft", "energy_above_hull_meV_per_atom": 0, "magnetic_order": "none"}, "notes_on_the_results": {"notes": ["The second strongest line, at 654 cm⁻¹, is 86% as strong as the strongest, so a small error could make them change places.", "The Born charges, as means over directions and each element's atoms, are 3.45 for Pb, 2.71 for Se and −2.05 for O. A line's dipole needn't follow from the mean Born charges, since their principal values run from 1.42 to 3.56 for Se and from −3.08 to −1.37 for O."]}, "run_times": {"this_property": ["r²SCAN DFPT Γ-point phonons, permittivity and Born charges with their ground state (10 atoms, 60 k-points, further k-points of its own for the field's response): 23 s on 16 vCPUs (AMD EPYC).", "r²SCAN DFPT Γ-point phonons with their ground state (10 atoms, 224 k-points): 30 s on 16 vCPUs (AMD EPYC).", "Together these used 14 vCPU-minutes."]}}